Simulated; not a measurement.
{"formula": "YMgAlSe4", "space_group": "Imma", "property": "point defect", "of": {"defect": "Zr on Y's site"}, "method": {"name": "r²SCAN+rVV10 supercell at one k-point, searched from several starting structures in PBEsol, corrected for its size, and set against HSE06's band edges", "program": "VASP 6.6.1, with our DFT code for the band edges and the permittivity, and pydefect 0.10.1 for the correction"}, "notes": ["Charges from +1 to −1 were calculated, in a supercell of 56 atoms whose images lie 11.1 Å apart. There, at one mean-value k-point, away from Γ, VASP relaxed ten defect structures with PBEsol, and then, with r²SCAN+rVV10, the best at each charge that the defect held. A relaxation stops, often at its first step in the second functional, once it is predicted to gain under 4 meV more in the first or 8 meV in the second, and that gain is counted. One that runs out of steps may have up to 50 meV left. The size correction (after Kumagai and Oba) uses a static permittivity of 11.8 to 13.5 by axis."], "caution": "Some of these results are doubtful; see the notes after them.", "values": {"host_band_gap_eV": 1.4, "stable_charges": [1, 0], "transition_levels": [{"charges": "+1/0", "above_valence_band_eV": 1.37, "below_conduction_band_eV": 0.03}], "formation_energy_with_fermi_level_at_valence_band_top_eV": {"+1": -1.34, "0": 0.03, "-1": 2.12}, "formation_energy_with_fermi_level_in_mid_gap_eV": -0.64, "growth_for_these_energies": {"favours_the_defect": "most", "chemical_potentials_from_elements_at_0_K_eV": {"Zr": -1.89, "Y": -3.37}, "in_equilibrium_with": ["the phases into which the crystal would decompose, in its place", "solid Y₂Se₃ from the Materials Project", "solid Zr₂Se₃ (structure by analogy)"]}, "unpaired_electrons": {"+1": 0, "0": 1}}, "structure": {"cell": {"a": 7.867, "b": 7.874, "c": 11.121}, "sites": [["Y", "4c", 0.25, 0.25, 0.25], ["Mg", "4a", 0, 0, 0], ["Al", "4e", 0, 0.25, 0.619], ["Se", "8h", 0, 0.0065, 0.7524], ["Se", "8i", 0.2408, 0.25, 0.9963]], "relaxed_in": "r²SCAN+rVV10", "starting_structure": "a calculated one from the Alexandria database"}, "ground_state": {"method": "r²SCAN+rVV10", "program": "our DFT code", "energy_above_hull_meV_per_atom": 58, "magnetic_order": "none"}, "notes_on_the_results": {"notes": ["Aligned by the mean electrostatic potential, HSE06's valence-band top lies 0.32 eV below r²SCAN+rVV10's, and its conduction-band bottom 0.05 eV above r²SCAN+rVV10's, whose gap is 1.03 eV with the supercell's settings. Unless it is said below, a deep level stays put while those edges move, so its depth changes by that edge's shift.", "At a charge of +1, it has 6 Se at 2.70 Å, where Y had 6 Se at 2.82 Å. At a charge of 0, with one unpaired electron and 68% of the atoms' spin on one Zr, it has 6 Se at 2.74 Å, where Y had 6 Se at 2.82 Å.", "These energies put the crystal 58 meV per atom above its competing phases of other formulas, so it is taken as level with them, which narrows the chemical potentials' range or fixes them.", "Where Zr has a partly filled d or f shell, its levels are less sure, since r²SCAN misplaces such a shell. At a charge of −1 the extra electrons spread widely from each of the search's usual starting structures that settled in PBEsol, whose conduction band lies too low. So three distorted starting structures were relaxed again at a k-point where that band lies 0.71 eV higher. None gave a settled structure with those electrons localised in the gap. A DX centre isn't ruled out.", "With the Fermi level less than 1.34 eV above the valence-band top its energy is below zero, so it would form until it had pushed the Fermi level back. No growth is in equilibrium with so unstable a crystal. Its own atoms' chemical potentials are on average 0.06 eV higher than those that are used, and one element's may be many times that, which would shift the formation energies, but not the levels.", "At a charge of −1, where it isn't stable, the last carriers may be the band's own, which only so small a cell holds near the defect. Only the nearest neighbours are listed, so longer bonds may be left out.", "The remaining notes are on the crystal's structure and ground state.", "At its size, the gap in r²SCAN+rVV10 is typically 20 to 40% too narrow, by our tests, and can be under half the real one."], "on_the_method": {"known_error": "Twenty donors' levels were 0.15 eV from measured ones on average, but the seven deeper than 0.1 eV were 0.4 off and the worst 1.4; formation energies were 0.5 eV off for Schottky and Frenkel pairs, nearly all in halides, and a like calculation of neutral oxygen vacancies was 0.8 eV off."}}, "run_times": {"this_property": ["Our DFT code, r²SCAN single point, 2 runs (14 atoms): 8 s (3×3×3 k-mesh) and 18 s (5×5×5 k-mesh) on 4 vCPUs (AMD EPYC).", "Our DFT code, r²SCAN single point with band energies (14 atoms, 3×3×3 k-mesh, bands at 47 k-points): 10 s on 16 vCPUs (AMD EPYC).", "Our DFT code, r²SCAN single point with band energies, 2 runs (14 atoms): 11 s (3×3×3 k-mesh, bands at 5 k-points) and 13 s (4×4×4 k-mesh, bands at 4 k-points) on 4 vCPUs.", "Our DFT code, HSE06 single point (14 atoms, 48 k-points): 2.2 min on 16 vCPUs (Intel Xeon).", "Our DFT code, r²SCAN DFPT Γ-point phonons, permittivity and Born charges with their ground state (14 atoms, 72 k-points, further k-points of its own for the field's response): 60 s on 16 vCPUs (AMD EPYC).", "pydefect, finite-size charge corrections, 11 runs: 2 to 4 s each on 4 vCPUs (Intel Xeon), summing to 29 s.", "Its runs, timed or not, include those on the perfect crystal, and any on an element, but not those behind its hull of competing phases."]}}